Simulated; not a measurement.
{"formula": "Nb2CrMn3", "space_group": "R-3m", "property": "magnetic ordering temperature, exchange couplings and magnons", "method": {"name": "r²SCAN linear response, with a classical Monte Carlo", "program": "The DFT code and UppASD 6.0.2"}, "notes": ["The spins are turned slightly, with all the electrons free to relax, and the energy is mapped on E = −Σ J e·e over pairs of unit vectors, so a positive J favours parallel spins.", "The model leaves out anisotropy, which can hold a collinear order against a small gain.", "The Curie–Weiss temperature is much rougher than an ordering temperature, and can have the wrong sign where couplings compete.", "A coupling's neighbours are the number of such pairs that an atom of its first site has, on average.", "The remaining notes are on the crystal's structure and ground state.", "r²SCAN can give a metal moments that are too large, or that the real one lacks, and can choose the wrong order."], "caution": "Some of these results are doubtful; see the notes after them.", "values": {"curie_temperature_K": null, "mean_field_temperature_K": null, "curie_weiss_temperature_K": -1180, "model_keeps_the_order": false, "magnon_bandwidth_meV": null, "mean_spins_with_what_they_induce_μB": {"Cr": 1.33, "Mn": 1.99}, "chief_couplings": [{"pair": "Cr–Mn", "distance_Å": 2.43, "neighbours": 6, "spins": "opposed", "J_meV": -84.1}, {"pair": "Cr–Mn", "distance_Å": 4.3, "neighbours": 12, "spins": "opposed", "J_meV": -6.4}, {"pair": "Mn–Mn", "distance_Å": 2.51, "neighbours": 4, "spins": "parallel", "J_meV": -18.9}, {"pair": "Mn–Mn", "distance_Å": 4.16, "neighbours": 4, "spins": "parallel", "J_meV": -2.0}, {"pair": "Mn–Mn", "distance_Å": 4.34, "neighbours": 4, "spins": "parallel", "J_meV": 7.1}, {"pair": "Mn–Mn", "distance_Å": 4.86, "neighbours": 4, "spins": "parallel", "J_meV": -18.1}, {"pair": "Mn–Mn", "distance_Å": 4.86, "neighbours": 2, "spins": "parallel", "J_meV": -12.5}, {"pair": "Mn–Mn", "distance_Å": 5.01, "neighbours": 2, "spins": "parallel", "J_meV": -32.9}, {"pair": "Mn–Mn", "distance_Å": 5.01, "neighbours": 4, "spins": "parallel", "J_meV": 25.1}, {"pair": "Cr–Cr", "distance_Å": 5.01, "neighbours": 6, "spins": "parallel", "J_meV": -5.0}]}, "structure": {"cell": {"a": 5.013, "c": 11.71}, "sites": [["Nb", "6c", 0, 0, 0.3747], ["Cr", "3a", 0, 0, 0], ["Mn", "9d", 0.5, 0, 0.5]], "relaxed_in": "r²SCAN", "starting_structure": "a calculated one from the Alexandria database"}, "ground_state": {"method": "r²SCAN", "program": "dft", "energy_above_hull_meV_per_atom": null, "magnetic_order": "ferrimagnetic"}, "notes_on_the_results": {"notes": ["In this calculation it is a metal. The moment on Nb (0.35 μB) counts as induced, and not as a spin. Induced moments are by Hirshfeld's partitioning.", "All of one atom's couplings add up to: Cr +520, Mn +89.8 meV. In such a sum each counts as positive where it favours this order. The model fades them out between 12 and 24 Å, and each sum is of the faded ones, though the chief couplings are given whole. In the model, parallel spins lie 279 meV per spin above this order, with the structure held.", "Cooled in UppASD, the model ends in a spiral or canted state, 14 meV per spin below this order. That gain is 12.1% of the cooled state's energy. In that state the Cr–Mn pairs at 2.43 Å that are opposed in this order have a mean cosine of −0.65, and the Mn–Mn pairs at 4.86 Å that are parallel in this order have a mean cosine of +0.05.", "In a classical Monte Carlo (UppASD) the cooled state orders at 391 K, against 992 K in mean field. Since that state isn't the collinear order that was calculated, neither of its temperatures is given as a value. Couplings from small turns may not hold so far from the calculated order, so they suggest only that turning some spins would lower it. In a ferrimagnet the Curie–Weiss temperature describes only the susceptibility far above the transition, and says little about the transition itself.", "The response is on a k-mesh of 1,000 points, with a smearing of 0.1 eV.", "A metal's distant couplings converge slowly. In our test on 142 metals of up to 16 atoms, by the force theorem, a k-mesh 1.5 times as fine, with the couplings faded out by 36 Å, changed the mean-field temperature by a median 1%. It changed those stiffnesses and magnon speeds that we would give as values by a median 3%, and one in ten by over 14%, and it reversed the order's stability against small turns in 9 of the metals.", "The remaining notes are on the crystal's structure and ground state.", "The energy above the hull isn't given, since it didn't pass our checks."]}, "run_times": {"this_property": ["r²SCAN single point (6 atoms, 6×6×6 k-mesh, spin-polarised, light settings): 6 s on 4 vCPUs (AMD EPYC).", "r²SCAN single point with exchange couplings (6 atoms, 10×10×10 k-mesh, spin-polarised): 12 min on 4 vCPUs (Intel Xeon).", "UppASD, classical Heisenberg Monte Carlo temperature scan with the model's ground state (4 spins and 5,450 couplings per cell, supercells of some thousands of spins): 19 min on 4 vCPUs (Intel Xeon).", "Together these used 2.1 vCPU-hours."]}}